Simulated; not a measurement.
{"material": "A free film of tetragonal (P4₂/nmc) Hf0.5Zr0.5O2 with (112) faces, 8 layers of cations thick, at its crystal's own lattice, with 3 × (HF taken up) on each face of the cell", "series": ["A free film of tetragonal (P4₂/nmc) Hf0.5Zr0.5O2 with (112) faces, 8 layers of cations thick, at its crystal's own lattice, with both faces ended alike. What changes is the ending.", "A free film of a compound in the phase tetragonal (P4₂/nmc) with (112) faces, 8 layers of cations thick, at its crystal's own lattice, with 3 × (HF taken up) on each face of the cell. What changes is the compound.", "A free film of Hf0.5Zr0.5O2 with faces that come from the fluorite cube's {110}, 8 layers of cations thick, at its crystal's own lattice, with 3 × (HF taken up) on each face of the cell. What changes is the phase and its face.", "A free film of tetragonal (P4₂/nmc) Hf0.5Zr0.5O2 with (112) faces, 8 layers of cations thick, at its crystal's own lattice, with n × (HF taken up) on each face of the cell. What changes is the number n."], "method": "Plane-wave PAW DFT in VASP 6.6.1, with static nuclei and a 600 eV cutoff, on a neutral periodic film of Hf8Zr8O32F6H6 with 14 Å of vacuum and a dipole correction. It was cut from the crystal's r²SCAN+rVV10 structure (indexed on a cell of 3.580, 3.580 and 5.181 Å at 90.0°, 90.0° and 90.0°), with a face of 5.062 × 7.243 Å at 90.0°. Hf and Zr fill alternate planes, which cross the film. Energies are on a 2×1 k-mesh that is shifted off Γ. Levels are on a 2×2 one with Γ, which can miss a band's edge, and so are HSE06's energies, as differences from r²SCAN+rVV10's. One-shot HSE06 is HSE06's energy and levels on r²SCAN+rVV10's orbitals, without self-consistency. There is no vibrational energy, substrate or electrode. The learned potential PET-MAD, with an electrostatic term of ours, relaxed 1048 arrangements of a face on 2 cuts of the crystal, with the inside held, and then 76 whole films. It also relaxed 19 starts made from the forms that like films take at another thickness or strain, in a smaller cell or in a like compound, or from its own with Hf and Zr exchanged. This film comes from such a start. With steps from PET-MAD, r²SCAN+rVV10 relaxed 10 structures, and this is the lowest that keeps the phase. The others ended +0.01, +0.06, +0.13, -0.14, -0.15, +0.19, -0.27, -0.96 and -0.96 eV from it. One that only DFT keeps may have little or no barrier against leaving its phase. No larger cell was searched, and no other phase unless this film or a like one fell into it. Every atom was free, with no symmetry. The other functionals' values are single points on that structure and on its crystal's. By our own marks, a film keeps its phase if at most a twentieth of its middle layers' bonds break, as few are new, and as vectors they lie within 0.3 Å of the crystal's on average, and keep 40% of the differences between their lengths. A bond that moves by over 1.2 Å counts as broken.", "known_errors": ["We have no measured energy for this sort of ending.", "The crystals' ionisation energies in HSE06, one-shot or self-consistent, against 9 from photoemission on oxides and GaN: 7% off on average (our mark is 10%), and 3 are too large in size; the changes between them are 71% off (mark 50%), and 24 of 27 go the right way. This missed our marks.", "A search with twice the effort, from another seed, found a lower form, by over 0.02 J/m², in 3 of 34 films with an ending or moved ions that keep their phase. The largest gain was 0.09 J/m², or 8% of their mean surface energy.", "The records give the forms so found, but a film with no such start may have missed as much.", "With hydrogen on the faces, the levels depend on which of several nearly tied arrangements is lowest. In 33 of our first 94 watered films with several forms, those within 0.1 eV of each other differed by over 0.5 eV in the vacuum's step, and by up to 1.9 eV, or 30% of an ionisation energy.", "In PBEsol, Quantum ESPRESSO's energies for each area differ from VASP's by 1.1% on average, in 82 of our bare films.", "On average over the 306 of our bare Hf0.5Zr0.5O2 films that had both, one-shot HSE06 differs from self-consistent HSE06 by 0.2% in the energy for each area, +0.05 eV (+0.6%) in the ionisation energy and +0.13 eV (+2.4%) in the gap."], "doubts": ["Some of these results are doubtful; see the notes after them."], "thickness_at_the_crystal's_density_nm": 1.45, "r²SCAN+rVV10_phase": "Of the 96 bonds that its middle has as cut, it has broken 2, and it has made 0 new. As vectors they lie 0.23 Å from the crystal's, and have 96% of the differences between their lengths. The coordination there is 6.7. So it keeps its phase. It is only metastable, as another film that was found lies 0.96 eV a cell (60 meV per cation) lower in r²SCAN+rVV10, at the same lattice. Of the 96 bonds that that one's middle has as cut, it has broken 12, and it has made 0 new. As vectors they lie 0.51 Å from the crystal's, and have 124% of the differences between their lengths. The coordination there is 6.7. So it has left its phase, as it was cut. Of the compound's crystals that we calculated, each turned and strained to fit, the nearest to its middle is polar orthorhombic (Pca2₁), with the atoms a root-mean-square 0.05 Å off, and the next is tetragonal (P4₂/nmc), at 0.38 Å.", "energies": {"about": "The film's energy over that of its crystal and the gases, for the area of its two faces, so it's their mean. The cell takes up 6 HF, as free molecules at 0 K.", "surface_energy_J_per_m2": {"r²SCAN+rVV10": -0.95, "r²SCAN": -1.055, "PBEsol": -0.947, "LDA": -1.138, "one-shot HSE06": -0.92}, "the_compound's_usual_phase": "monoclinic (P2₁/c)", "the_film's_energy_over_that_phase's_crystal_and_the_gases_meV_per_cation": {"r²SCAN+rVV10": -176.9, "r²SCAN": -187.9, "PBEsol": -164.2, "LDA": -240.9, "one-shot HSE06": -137.4}, "its_own_crystal's_part_of_that_meV_per_cation": {"r²SCAN+rVV10": 94.9, "r²SCAN": 114.1, "PBEsol": 106.6, "LDA": 84.7, "one-shot HSE06": 125.9}, "coverage": "8.18 × (HF taken up) per nm²", "energy_of_the_change_from_the_bare_film_eV": {"for": "each (HF taken up)", "r²SCAN+rVV10": -2.078, "r²SCAN": -1.969, "PBEsol": -1.803, "LDA": -2.116, "one-shot HSE06": -1.763, "methods_agree_on_the_sign": "yes"}}, "r²SCAN+rVV10_stress": {"about": "The film's stress beyond its crystal's, as the mean of its two faces. It's positive where a face would shrink, and x is along the cell's first axis.", "surface_stress_N_per_m": {"xx": 1.39, "yy": 0.67, "xy": -0.03}}, "levels_eV": {"the_top's_vacuum_over_the_bottom's": {"r²SCAN+rVV10": 0.0, "r²SCAN": 0.0, "PBEsol": 0.0, "LDA": 0.0}, "about_the_edges": "Against the vacuum beside each face. The film's own edges are its last filled and first empty levels, wherever in the film they lie. The crystal's edges are those of the bulk, placed by the mean potential at the middle layers' cations, so they leave out surface states and confinement.", "the_film's_own_edges": {"r²SCAN+rVV10": {"top": {"ionisation_energy": 7.14, "electron_affinity": 2.3}, "bottom": {"ionisation_energy": 7.15, "electron_affinity": 2.3}, "gap": 4.85}, "one-shot HSE06": {"top": {"ionisation_energy": 7.88, "electron_affinity": 1.77}, "bottom": {"ionisation_energy": 7.88, "electron_affinity": 1.78}, "gap": 6.11}}, "the_crystal's_edges": {"r²SCAN+rVV10": {"top": {"ionisation_energy": 7.21, "electron_affinity": 2.39}, "bottom": {"ionisation_energy": 7.21, "electron_affinity": 2.4}, "gap": 4.82}, "one-shot HSE06": {"top": {"ionisation_energy": 7.92, "electron_affinity": 1.88}, "bottom": {"ionisation_energy": 7.92, "electron_affinity": 1.88}, "gap": 6.04}}}, "r²SCAN+rVV10_structure": {"about": "Coordinations are Hoppe's effective ones, with their weighted bond lengths. An anion's charge is Bader's, with its hydrogens'. A face's anions are those down to 1.2 Å under its outer layer of cations.", "space_group_within_0.05_A": "P2_1", "its_cut_leaves_two_like_faces": true, "the_crystal": {"coordination": 6.7, "bond_A": 2.15, "bader_charge_e": 2.68, "anions": ["8 O on 4 cations at 2.22 Å, -1.34 e"]}, "layers_of_cations_from_the_top": {"coordination": [6.7, 6.7, 7.2, 6.2, 6.2, 7.2, 6.7, 6.7], "bond_A": [2.113, 2.141, 2.177, 2.128, 2.128, 2.177, 2.141, 2.113], "bader_charge_e": [2.71, 2.68, 2.69, 2.67, 2.67, 2.69, 2.68, 2.71]}, "spacings_between_them_A": [1.64, 1.876, 1.891, 1.727, 1.891, 1.876, 1.639], "their_changes_from_the_crystal's_percent": [-9.4, 3.6, 4.5, -4.6, 4.4, 3.6, -9.4], "each_face's_anions_and_any_foreign_ones_inside": {"top": ["1 F on 1 cation at 1.99 Å, -0.74 e", "2 F on 2 cations at 2.18 Å, -0.77 e", "2 O on 3 cations at 2.08 Å, -1.31 e", "1 OH on 2 cations at 2.16 Å, -0.67 e", "1 OH2 on 1 cation at 2.26 Å, +0.06 e"], "bottom": ["1 F on 1 cation at 1.99 Å, -0.74 e", "2 F on 2 cations at 2.18 Å, -0.77 e", "2 O on 3 cations at 2.08 Å, -1.31 e", "1 OH on 2 cations at 2.16 Å, -0.67 e", "1 OH2 on 1 cation at 2.26 Å, +0.06 e"]}, "cell_A": [[5.062, 0.0, 0.0], [0.0, 7.243, 0.0], [0.0, 0.0, 31.5]], "fractional_positions": {"H": "0.8275 0.3676 0.7786; 0.9850 0.5488 0.7670; 0.6299 0.0847 0.7257; 0.1294 0.2983 0.2742; 0.4839 0.8340 0.2329; 0.3258 0.0151 0.2214", "O": "0.9876 0.4110 0.7654; 0.8208 0.0891 0.7231; 0.2755 0.0772 0.6933; 0.9035 0.5795 0.6888; 0.7611 0.8765 0.6514; 0.7697 0.2824 0.6461; 0.2676 0.3659 0.6405; 0.2607 0.7973 0.6383; 0.7119 0.5895 0.5987; 0.1979 0.0902 0.5912; 0.7054 0.0497 0.5806; 0.1778 0.5638 0.5724; 0.7138 0.3481 0.5365; 0.2157 0.8505 0.5322; 0.7227 0.7878 0.5257; 0.2179 0.2940 0.5232; 0.7178 0.0888 0.4767; 0.2225 0.5948 0.4742; 0.7154 0.5322 0.4676; 0.2136 0.0347 0.4634; 0.6770 0.8190 0.4275; 0.2049 0.3328 0.4193; 0.6973 0.2925 0.4086; 0.2111 0.7932 0.4013; 0.7603 0.5854 0.3616; 0.7672 0.0169 0.3594; 0.2693 0.1003 0.3538; 0.2606 0.5061 0.3485; 0.4031 0.8031 0.3111; 0.7751 0.3054 0.3066; 0.3202 0.2938 0.2769; 0.4863 0.9718 0.2345", "F": "0.9832 0.7670 0.7603; 0.4261 0.4109 0.7140; 0.4141 0.7428 0.7123; 0.9140 0.6396 0.2875; 0.9253 0.9715 0.2859; 0.4828 0.6158 0.2396", "Hf": "0.0330 0.8481 0.7004; 0.4782 0.0783 0.6372; 0.9743 0.3335 0.5871; 0.4630 0.5698 0.5270; 0.9628 0.8130 0.4729; 0.4738 0.0494 0.4128; 0.9777 0.3044 0.3627; 0.5328 0.5345 0.2995", "Zr": "0.0412 0.3157 0.6975; 0.5402 0.5843 0.6567; 0.9787 0.8166 0.5877; 0.4658 0.0688 0.5278; 0.9658 0.3139 0.4722; 0.4782 0.5660 0.4122; 0.0397 0.7982 0.3432; 0.5405 0.0669 0.3024"}}, "notes_on_the_results": {"doubts": ["Any faces with which it leaves its phase are passed over, so its faces needn't be those that it has at other thicknesses.", "No barrier towards the lower film was calculated, so this one may only rest on a shoulder on the way there.", "The bare film leaves this phase, so the energy of the change from it includes that, and is only rough. "]}, "run_times": ["a crystal's r²SCAN+rVV10 relaxation in VASP, with steps from PET-MAD, 5 runs (12 to 24 atoms): 246 to 776 s each on 16 vCPUs (AMD EPYC, Intel Xeon).", "a search of the faces with the learned potential PET-MAD, 6 runs (48 to 60 atoms): 271 to 500 s each on 16 vCPUs (AMD EPYC, Intel Xeon).", "a film's r²SCAN+rVV10 relaxation in VASP, with steps from PET-MAD, 26 runs (48 to 60 atoms): 244 to 2,304 s each on 16 vCPUs (AMD EPYC, Intel Xeon).", "relaxations with the learned potential PET-MAD, 8 runs (48 to 60 atoms): 58 to 135 s each on 8 vCPUs (AMD EPYC, Intel Xeon).", "a film's single points in VASP, in r²SCAN+rVV10, r²SCAN, PBEsol and the LDA, with Bader's charges by critic2, 2 runs (48 to 60 atoms): 567 to 965 s each on 16 vCPUs (AMD EPYC, Intel Xeon).", "a film's one-shot HSE06 single point in VASP, after one in r²SCAN+rVV10, 2 runs (48 to 60 atoms): 950 to 1,318 s each on 16 vCPUs (AMD EPYC, Intel Xeon).", "a crystal's single points in VASP, in r²SCAN+rVV10, r²SCAN, PBEsol and the LDA, with Bader's charges by critic2 (12 atoms): 160 s on 8 vCPUs (Intel Xeon).", "a crystal's one-shot HSE06 single point in VASP, after one in r²SCAN+rVV10, 3 runs (12 atoms): 203 to 254 s each on 8 vCPUs (AMD EPYC).", "a crystal's single points in VASP, in r²SCAN+rVV10, r²SCAN, PBEsol and the LDA, with Bader's charges by critic2, 2 runs (12 atoms): 192 to 322 s each on 16 vCPUs (AMD EPYC).", "a film's HSE06 single point in VASP, after one in r²SCAN+rVV10 (48 atoms): 4,397 s on 32 vCPUs (AMD EPYC).", "a crystal's HSE06 single point in VASP, after one in r²SCAN+rVV10 (12 atoms): 899 s on 32 vCPUs (AMD EPYC).", "a molecule's r²SCAN+rVV10 relaxation in VASP, and its single points in the other functionals (2 atoms): 496 s on 16 vCPUs (AMD EPYC)."]}